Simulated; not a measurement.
{"property": "capture of carriers at a defect's level", "host": "wurtzite GaN", "formula": "GaN", "space_group": "P6_3mc", "defect": "As on a site of N next to S on a site of N", "symbol": "As_N–S_N", "level": "(+2/+1)", "series": ["Capture at the levels of As_N–S_N in wurtzite GaN", "Capture at the (+2/+1) level of As_N in wurtzite GaN, alone and with a neighbouring defect", "Capture at the (+2/+1) level of S_N in wurtzite GaN, alone and with a neighbouring defect"], "method": "Every value is calculated by DFT, and not measured, in our plane-wave PAW DFT code. Each is under its method's name: the screened hybrid HSE06; DD-r²SCAN, which is r²SCAN with a share of 1/ε∞ = 0.184 of unscreened exact exchange; the middle-range hybrid HISS; or plain r²SCAN, whose gap is too narrow. The cell has 156 sites, on r²SCAN's lattice, with one mean-value k-point and smooth cutoffs centred on 480 eV (HSE06 and HISS) and 510 eV (DD-r²SCAN and r²SCAN). Each charge's start came from a search of many sites, shapes and spins in r²SCAN and HSE06, on an earlier build. HSE06 relaxed those starts. To find two states that a downhill path joins, one charge's structure is then given the other charge and relaxed. Each method relaxed both states at those spins, and followed each along the line through the minima, with closed shells kept unpolarised. Lower electronic states were searched for at both minima's structures, and not at the other points. The points take a looser SCF tolerance than the default, which moved a test's energy by under 0.2 meV. Where the carrier leaves its orbital on the defect, the difference of the two curves is extended as a straight line. Levels have Kumagai and Oba's correction (Phys. Rev. B 89, 195205), and count from that method's own band edges. The ions beyond the cell are added, as a second vibration that a point charge displaces, to the relaxation energies, Huang–Rhys factors, light, barriers and cross-sections. Cross-sections follow Alkauskas, Yan and Van de Walle (Phys. Rev. B 90, 075202), on each method's anharmonic curves. All take HSE06's electron–phonon coupling with the bands within 26 meV of the edge, uncorrected for the cell's charge, and a point charge's Sommerfeld factor at HSE06's harmonic mean mass. That analysis is by our own code. There is no spin–orbit coupling, dispersion term, vibrational entropy or narrowing of the gap by vibrations.", "lab_check": {"result": "This kind missed most of the marks that were set before it was compared with measurements. Only its levels passed. The figures are HSE06's, mostly for Si, Ge and GaN, and no gate oxide or silicon nitride was checked.", "levels": "Passed in HSE06 and DD-r²SCAN, and missed in the other two. 55 of 57 were found, and missed by 0.13 eV on average (10% of the gap), and by up to 0.67. DD-r²SCAN's missed by 0.13, HISS's by 0.18 and r²SCAN's by 0.28. Differences within a host missed by 0.14 eV, which is 90% of their mean size, though those over 0.2 eV had the right sign in 93% of pairs. The only three in oxides (Ga₂O₃ and ZnO) were all about 0.4 eV too shallow (34 to 71% of their depth). HSE06's gaps of GaN and AlN are 8% too narrow, and the other hybrids' 5 to 16% too wide. Oxides' gaps may be further off.", "relaxation_energies": "Missed. 20 were too large by 0.17 eV on average (53% of the measured mean), as an offset and not a factor, and the other hybrids' were larger still. In GaN about 0.07 eV of that comes from how the measured ones are defined. Changes within a host were good to 28%, and those over 0.1 eV had the right sign in 96% of pairs. Ten phonon energies were 37% too low, largely as they leave out the ions beyond the cell.", "light": "Missed. All 16 energies were too low, by 0.45 eV on average (17%; DD-r²SCAN's missed by 12% and HISS's by 11%) and by up to 1.3 in ZnO, though changes over 0.2 eV within a host all had the right sign. Ten widths in GaN were within 11% on average, but their order was unreliable.", "cross_sections": "Missed badly. 30 of 44 got a value. The 16 that release under three times their relaxation energy were off by a median factor of 10, and by up to 10⁵. The other 14 were off by a median factor of about 6,000, and by up to 10¹⁰ or more, nearly all too low, as were all 7 at attractive centres.", "barriers": "Missed. The cross-sections' own had a value for only 11, which missed by 0.02 eV on average, or as much as their size. Of the 16 classical barriers on the curves, 8 were under 0.1 eV, and the rest were 0.12 to 2.3 eV. So a high barrier or a small cross-section here doesn't show that the real capture is slow."}, "known_error": "A random sample, of 69 levels of 25 defects, was repeated in HSE06 in a cell about twice as large, at one k-point. In gaps over 2 eV the levels moved by 0.3% of the gap on average, the relaxation energies by 1.5% of their mean and the barriers by 5% of theirs. In narrower gaps those were 1.3%, 7% and 27%, the last mostly in a few cases. Cross-sections typically moved under twofold, but at worst by over 10⁵ (in Ge). By the later, fuller set of those repeats, about one in nine distances between the minima, and one in seven Huang–Rhys factors, moved by 10% or more. Searching 26 crossings in all coordinates changed their barriers by about 20% of their mean, and lowered 5 by over 0.1 eV. In a small cell, VASP's HSE06 repeated 172 sums of the two relaxation energies to 0.3% of their mean in the wider gaps, and to 0.5% in the narrower. In one more it ended in another electronic state, and was 55% higher. A barrier that rests on an extended curve is rough. Searching 61 defects again, with three times the random moves, found a lower state at 7 of their 183 stable charges (4%).", "definitions": "Q is the mass-weighted distance along the straight line from the higher charge's minimum (x = 0) to the lower's (x = 1). A charge's relaxation energy is its energy at the other's structure above its own minimum. Its phonon energy is from the cell's curvature along Q about that minimum, and its Huang–Rhys factor counts the phonons in its relaxation. A barrier on the curves is the least classical energy at which the two states meet, with the carrier at its band's edge. Tunnelling or a crossing off the line can make a real activation energy far lower, and a repulsive centre's field adds to it. Marcus's is (released − λ)²/4λ, for the mean relaxation energy λ, where the two are within twofold. A capture is inverted if it releases more than the final charge's relaxation energy. Light's energies are vertical ones, between the level and that band's edge. They're given where they lie in the gap and both charges keep the carrier on the defect, and don't show that it glows. A width is at half height, for a Gaussian. It takes one vibration along the line for all those in the cell, and so is narrower than they would give wherever soft and stiff ones both take part. A cross-section is for direct capture by many phonons alone, into one final structure, and is the coefficient over √(3kT/m), with the density-of-states mass. It leaves out capture through excited or hydrogen-like states, other vibrations, Auger capture and light, so a real one can be far larger. The carrier is taken to be in its band, though many oxides trap holes by themselves. A host's atom between the sites, with an empty site beside it, has sometimes just swung aside by about 1 Å, with its bonds whole. A small v is a vacancy.", "notes_with_values_in_HSE06_unless_they_name_another_method": ["Some of these results are doubtful; see the notes after them."], "band_gap_eV": {"HSE06": 3.21, "DD-r²SCAN": 3.69, "HISS": 4.06, "r²SCAN": 2.36}, "level_above_valence_band_eV": {"HSE06": 0.18, "DD-r²SCAN": 0.37, "HISS": 0.4, "r²SCAN": -0.19}, "distance_between_the_minima_u½Å": {"HSE06": 1.72, "DD-r²SCAN": 1.69, "HISS": 1.78, "r²SCAN": 1.33}, "longest_move_of_an_atom_Å": {"HSE06": 0.1, "DD-r²SCAN": 0.1, "HISS": 0.1, "r²SCAN": 0.08}, "part_of_each_relaxation_energy_from_ions_beyond_the_cell_eV": 0.14, "states": [{"charge": 2, "net_spin_μB": 1, "structure_in_HSE06": "One S lies on a 4-fold site of N, with 4 Ga at 2.26 to 2.29 Å. One As lies on a 4-fold site of N, with 4 Ga at 2.29 to 2.38 Å. Those two atoms are 3.15 Å apart.", "relaxation_is_a_rough_one_from_an_extended_curve_in": "r²SCAN", "relaxation_energy_eV": {"HSE06": 0.43, "DD-r²SCAN": 0.44, "HISS": 0.52, "r²SCAN": 0.31}, "phonon_energy_meV": {"HSE06": 29, "DD-r²SCAN": 30, "HISS": 32, "r²SCAN": 27}, "Huang_Rhys_factor": {"HSE06": 11.0, "DD-r²SCAN": 11.0, "HISS": 14.0, "r²SCAN": 7.8}}, {"charge": 1, "net_spin_μB": 0, "structure_in_HSE06": "One As lies on a 4-fold site of N, with 4 Ga at 2.24 to 2.27 Å. Those two atoms are 3.29 Å apart.", "relaxation_energy_eV": {"HSE06": 0.53, "DD-r²SCAN": 0.54, "HISS": 0.62, "r²SCAN": 0.38}, "phonon_energy_meV": {"HSE06": 34, "DD-r²SCAN": 35, "HISS": 36, "r²SCAN": 34}, "Huang_Rhys_factor": {"HSE06": 13.0, "DD-r²SCAN": 13.0, "HISS": 15.0, "r²SCAN": 8.6}}], "electron_capture": {"reaction": "As_N–S_N(+2) + e⁻ → As_N–S_N(+1)", "centre": "attractive", "energy_released_eV": {"HSE06": 3.03, "DD-r²SCAN": 3.32, "HISS": 3.66, "r²SCAN": 2.55}, "barrier_on_the_curves_eV": {"DD-r²SCAN": "over 2.5", "HISS": "over 2.5"}, "Marcus's_barrier_eV": {"HSE06": "over 2.5", "DD-r²SCAN": "over 2.5", "HISS": "over 2.5", "r²SCAN": "over 2.5"}, "emitted_light_eV": {"HSE06": 2.5, "DD-r²SCAN": 2.78, "HISS": 3.04, "r²SCAN": 2.17}, "its_width_at_0_K_eV": {"HSE06": 0.39, "DD-r²SCAN": 0.39, "HISS": 0.41, "r²SCAN": 0.36}, "doubts_on_the_cross_section": "In HSE06 the capture releases over three times its relaxation energy, where one vibration gives far too little, and other routes usually take over. An attractive centre often captures much faster through its hydrogen-like states.", "direct_multiphonon_cross_section_at_300_K_cm²": {"HSE06": "under 1e-24", "DD-r²SCAN": "under 1e-24", "HISS": "under 1e-24", "r²SCAN": "under 1e-24"}, "in_HSE06": {"coupling_eV_per_u½Å": 0.0048, "coupling_taken_at": "As_N–S_N(+1)", "Sommerfeld_factor_at_300_K": 15.0}}, "hole_capture": {"reaction": "As_N–S_N(+1) + h⁺ → As_N–S_N(+2)", "centre": "repulsive", "energy_released_eV": {"HSE06": 0.18, "DD-r²SCAN": 0.37, "HISS": 0.4, "r²SCAN": -0.19}, "barrier_on_the_curves_eV": {"HSE06": 0.04, "DD-r²SCAN": 0.0, "HISS": 0.01}, "Marcus's_barrier_eV": {"HSE06": 0.05, "DD-r²SCAN": 0.01, "HISS": 0.01, "r²SCAN": 0.21}, "absorbed_light_that_frees_the_carrier_eV": {"HSE06": 0.71, "DD-r²SCAN": 0.91, "HISS": 1.02, "r²SCAN": 0.19}, "direct_multiphonon_cross_section_at_300_K_cm²": {"HSE06": 5.8e-17, "DD-r²SCAN": 2.6e-16, "HISS": 2.2e-16, "r²SCAN": 7.9e-21}, "its_range_among_the_hybrids_in_decades": 0.7, "in_HSE06": {"coupling_eV_per_u½Å": 0.067, "coupling_taken_at": "As_N–S_N(+2)", "Sommerfeld_factor_at_300_K": 0.0056, "coefficient_at_300_K_cm³_per_s": 5.8e-10, "cross_section_cm²": {"150 K": 1.1e-17, "450 K": 1.3e-16}, "its_activation_energy_near_300_K_eV": 0.06}}, "agreement_between_methods": {"the_level_lies": {"in the gap's lower half": "HSE06, DD-r²SCAN and HISS", "outside the gap": "r²SCAN"}, "the_lower_barrier_on_the_curves_is": {"the hole's": "HSE06, DD-r²SCAN, HISS and r²SCAN"}, "the_electron's_capture_is": {"inverted": "HSE06, DD-r²SCAN, HISS and r²SCAN"}, "the_hole's_capture_is": {"not inverted": "HSE06, DD-r²SCAN, HISS and r²SCAN"}, "range_of_λ_among_the_hybrids_as_percent_of_its_mean": 18}, "atoms_in_HSE06": {"orbital_that_takes_the_carrier": "By Löwdin's projections at x = 0.5 and one k-point, which can make like atoms differ, it has 38% on As1 (mostly p), 10% on N1 (mostly p), 7% on S1 (mostly p) and 7% on Ga7 (mostly p), and 9% on the half of the atoms that is furthest from the defect.", "bonds_and_near_distances_that_change_most_Å_from_+2_to_+1": ["Ga7–As1 2.377 → 2.260", "N1–Ga8 1.974 → 1.919", "Ga1–As1 2.290 → 2.242", "Ga3–S1 2.280 → 2.232", "Ga7–N3 1.900 → 1.939", "Ga7–N2 1.897 → 1.934"], "columns": "atom | place at x = 0, in Å from the defect's middle | move to x = 1, in Å | moments at x = 0 and 1, in μB | Bader charges likewise", "nearest_atoms": ["S1 | -1.57 0.02 0.02 | -0.10 0.00 0.00 | 0.08 0.00 | -1.03 -1.06", "As1 | 1.57 -0.02 -0.02 | 0.04 0.02 0.03 | 0.38 0.00 | -0.76 -1.02", "Ga1 | 0.01 1.32 0.97 | -0.03 -0.08 -0.05 | 0.04 0.00 | 1.43 1.40", "Ga2 | -1.61 -2.11 0.81 | 0.00 0.01 -0.01 | 0.00 0.00 | 1.64 1.63", "Ga3 | -3.45 1.07 0.78 | -0.04 0.01 0.01 | 0.01 0.00 | 1.63 1.62", "Ga4 | 1.57 -2.15 0.83 | -0.01 0.03 -0.02 | 0.01 0.00 | 1.52 1.51", "Ga5 | -1.61 0.03 -2.27 | 0.00 0.00 0.01 | 0.00 0.00 | 1.65 1.65", "Ga6 | 1.58 0.03 -2.32 | 0.00 0.00 0.06 | 0.01 0.00 | 1.55 1.53", "Ga7 | 3.46 1.14 0.84 | -0.02 -0.07 -0.04 | 0.08 0.00 | 1.52 1.50", "N1 | 4.79 0.03 0.05 | 0.08 0.00 0.00 | 0.10 0.00 | -1.63 -1.68", "N2 | 3.20 2.85 0.05 | 0.02 0.01 0.01 | 0.04 0.00 | -1.66 -1.68", "N3 | 3.19 0.96 2.72 | 0.02 0.01 0.01 | 0.04 0.00 | -1.66 -1.68", "Ga8 | 6.40 0.96 0.70 | 0.02 0.00 0.00 | 0.01 0.00 | 1.68 1.69"]}, "curves_in_HSE06": {"columns": "x | Q in u½Å | the cell's energy in eV above its own minimum, of As_N–S_N(+2) | of As_N–S_N(+1). Brackets mark a point that the curve leaves out, as one charge's electrons are changing their state there or before it, and a dash one that wasn't obtained.", "points": ["-2.98 | -5.13 | 2.588 | 5.320", "-2.17 | -3.74 | 1.393 | 3.518", "-1.41 | -2.43 | 0.597 | 2.113", "-0.69 | -1.18 | 0.141 | 1.065", "0.00 | 0.00 | 0.000 | 0.386", "0.25 | 0.43 | 0.019 | 0.220", "0.50 | 0.86 | 0.074 | 0.099", "0.75 | 1.29 | 0.165 | 0.025", "1.00 | 1.72 | 0.288 | 0.000", "1.59 | 2.75 | (0.685) | 0.146", "2.20 | 3.79 | (1.218) | 0.610", "2.80 | 4.83 | – | 1.411", "3.42 | 5.89 | – | 2.613"]}, "host_crystal": {"primitive_cell_Å": ["3.1839 0.0000 0.0000", "-1.5920 2.7574 0.0000", "0.0000 0.0000 5.1846"], "supercell_matrix": [[3, -1, 1], [-2, -3, 2], [1, -2, -2]], "nearest_image_Å": 12.6, "means_over_directions_in_r²SCAN": {"optical_permittivity": 5.43, "static_permittivity": 9.95, "mean_longitudinal_optical_phonon_meV": 91}, "masses_of_one_band_and_valley_in_HSE06": {"electron": {"density_of_states": 0.2, "harmonic_mean": 0.2}, "hole": {"density_of_states": 1.4, "harmonic_mean": 0.51}}}, "notes_on_the_results": {"notes_with_values_in_HSE06_unless_they_name_another_method": ["In the search for starts this pair at +2 and +1 lay above its separated parts at every Fermi level, so there it isn't bound, and would last only while they can't move.", "In r²SCAN the level lies outside the gap, so one of the two charges would give up its carrier to a band."]}, "run_times": ["HSE06 relaxation and search for lower electronic states in our DFT code, 3 runs (156 atoms): 24 to 26 s each on one H100.", "HSE06 in our DFT code: both charges' relaxations, the points of both curves, and the searches for lower electronic states (156 atoms): 177 s on one H100.", "HSE06 relaxation of the perfect supercell, and band edges in the primitive cell, in our DFT code (156 atoms): 19 s on one H200.", "HSE06 electron–phonon couplings with the band edges in our DFT code (156 atoms): 131 s on one H100.", "DD-r²SCAN in our DFT code: both charges' relaxations, the points of both curves, and the searches for lower electronic states (156 atoms): 241 s on one H100.", "DD-r²SCAN relaxation of the perfect supercell, and band edges in the primitive cell, in our DFT code (156 atoms): 17 s on one H200.", "HISS in our DFT code: both charges' relaxations, the points of both curves, and the searches for lower electronic states (156 atoms): 241 s on one H100.", "HISS relaxation of the perfect supercell, and band edges in the primitive cell, in our DFT code (156 atoms): 28 s on one H200.", "r²SCAN in our DFT code: both charges' relaxations, the points of both curves, and the searches for lower electronic states (156 atoms): 904 s on 32 vCPUs (AMD EPYC 9755).", "r²SCAN relaxation of the perfect supercell, and band edges in the primitive cell, in our DFT code (156 atoms): 12 s on one H200."]}